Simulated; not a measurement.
{"formula": "K2ZrBr4Cl2", "space_group": "C2/m", "property": "spin–orbit splittings at the band edges", "method": {"name": "r²SCAN with spin–orbit coupling", "program": "dft", "known_error": "In our tests on 11 semiconductors with no atom heavier than tellurium, r²SCAN's split-off energies were typically 5% under the measured ones (in Carrier and Wei, arXiv:cond-mat/0403409), while its gaps are usually too narrow, and its spin splittings have had only one test against measurement (Sakano et al., arXiv:1205.3005)."}, "notes": ["The bands, and so the gap, were made self-consistent with spin–orbit coupling, with no atom moved.", "The crystal has an inversion, which with time reversal keeps every level twofold, so no band's spins are split.", "Coordinates of k are in the reciprocal axes of the conventional cell.", "The remaining notes are on the crystal's structure and ground state.", "The gap of a halide in r²SCAN+rVV10 is typically 25 to 35% too narrow, by our tests."], "values": {"r²SCAN_gap_without_the_coupling_eV": 3.13, "r²SCAN_gap_with_the_coupling_eV": 3.09, "valence_top_at": "near k = (0.17, 0, 0)", "conduction_bottom_at": "Γ", "valence_spin_splitting_meV": 0, "valence_spin_splitting_coefficient_α_eV_Å": 0, "conduction_spin_splitting_meV": 0, "conduction_spin_splitting_coefficient_α_eV_Å": 0}, "structure": {"cell": {"a": 12.414, "b": 7.397, "c": 7.513, "beta": 127.67}, "sites": [["K", "4i", 0.2479, 0, 0.765], ["Zr", "2a", 0, 0, 0], ["Br", "8j", 0.0372, 0.2502, 0.2822], ["Cl", "4i", 0.2447, 0, 0.1802]], "relaxed_in": "r²SCAN+rVV10", "starting_structure": "a calculated one from the Alexandria database"}, "ground_state": {"method": "r²SCAN+rVV10", "program": "dft", "energy_above_hull_meV_per_atom": 7, "magnetic_order": "none"}, "notes_on_the_results": {"notes": ["Without the coupling, neither edge is a threefold level that lies clear of the other bands, so no split-off energy is given."]}, "run_times": {"this_property": ["r²SCAN single point, 2 runs (9 atoms): 8 s (36 k-points) and 15 s (144 k-points) on 4 vCPUs (Intel Xeon).", "r²SCAN single point with band energies, 2 runs (9 atoms, 36 k-points): 7 s (bands at 15 k-points) and 21 s (bands at 78 k-points) on 4 vCPUs (Intel Xeon).", "r²SCAN+SOC single point with band energies (9 atoms, 36 k-points, with a search for the band edges over many further k-points): 7 s on 16 vCPUs (AMD EPYC).", "Together these used 5.3 vCPU-minutes."]}}